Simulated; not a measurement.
{"material": "amorphous Hf₅₀La₃₄Al₁₆ oxynitride with 21% N", "nominal_atomic_percent": {"Al": 6.19, "Hf": 19.35, "La": 13.16, "N": 12.87, "O": 48.42}, "how_its_cells_were_made": "The learned potential PET-MAD-S 1.6 cooled 6 melts of about 100 atoms (starting temperature 4400 to 4500 K) at 96 to 99 K/ps, with its pressure corrected to DFT's, to 45% of their starting temperature, and then to 300 K in a few ps. VASP, in r²SCAN+rVV10 without spin, then relaxed each glass's atoms and volume at 0 K. Springs kept the hot anions from pairing. So fast a quench leaves more disorder than a real glass has, and the composition may really crystallise or unmix.", "cell": "Number 5 of 6. One cell's values scatter about the glass's.", "atoms_in_the_cell": {"Al": 6, "Hf": 20, "La": 13, "N": 13, "O": 49}, "structure": {"method": "A learned potential's quench, last relaxed in r²SCAN+rVV10 by our DFT code.", "cubic_cell_side_angstrom": 11.314, "positions_angstrom": {"Al": [[11.19, 10.63, 3.6], [2.15, 11.2, 7.83], [9.83, 4.8, 5.81], [2.58, 10.78, 4.34], [5.56, 4.41, 1.83], [10.89, 10.45, 6.68]], "Hf": [[4.41, 3.92, 4.18], [3.97, 1.49, 6.11], [4.11, 5.81, 6.99], [3.94, 10.61, 11.07], [2.67, 5.43, 1.24], [3.97, 7.39, 4.11], [1.37, 4.54, 4.68], [11.1, 7.09, 10.93], [0.72, 7.79, 4.8], [8.55, 5.22, 9.08], [7.42, 11.12, 11.16], [5.47, 4.84, 10.0], [7.97, 2.87, 0.56], [2.2, 2.8, 9.83], [4.3, 9.44, 6.62], [0.47, 5.44, 8.13], [10.9, 3.76, 0.05], [9.37, 8.14, 6.7], [6.92, 3.21, 6.49], [5.03, 1.7, 9.44]], "La": [[11.0, 11.11, 0.06], [5.87, 7.46, 1.42], [5.68, 0.59, 3.16], [9.35, 1.76, 3.86], [2.74, 7.75, 9.54], [10.12, 1.97, 8.43], [6.94, 6.6, 4.91], [7.36, 10.99, 6.41], [6.57, 8.29, 9.49], [8.6, 9.28, 2.86], [1.74, 8.81, 1.76], [9.53, 5.35, 2.82], [2.78, 1.9, 1.82]], "N": [[2.58, 8.9, 4.47], [5.75, 11.2, 10.05], [3.37, 1.34, 10.75], [5.29, 5.56, 3.33], [1.73, 3.82, 0.23], [11.04, 8.83, 3.43], [7.44, 9.28, 0.57], [1.67, 6.9, 0.18], [4.59, 5.29, 0.47], [9.79, 3.02, 1.59], [4.86, 2.83, 2.43], [11.3, 8.69, 6.42], [4.74, 7.51, 6.14]], "O": [[2.53, 11.15, 6.1], [7.31, 4.4, 1.56], [10.6, 5.63, 0.94], [3.34, 7.18, 2.21], [9.76, 4.45, 7.53], [8.53, 7.1, 8.25], [9.42, 6.49, 5.38], [2.5, 4.11, 3.01], [0.25, 1.91, 10.42], [5.96, 9.48, 7.67], [0.68, 6.06, 3.55], [4.0, 3.67, 9.17], [7.19, 5.99, 10.4], [5.08, 10.94, 5.56], [5.6, 8.4, 3.52], [7.98, 7.04, 2.79], [9.08, 0.42, 10.2], [1.99, 10.0, 11.0], [5.63, 2.36, 5.03], [0.36, 5.62, 6.15], [8.45, 1.85, 6.63], [10.77, 3.71, 4.66], [10.51, 5.33, 9.84], [0.41, 7.35, 9.03], [5.66, 1.75, 7.46], [4.59, 8.6, 10.84], [5.46, 4.69, 6.04], [3.0, 5.77, 5.14], [0.42, 0.08, 7.95], [3.09, 9.76, 8.24], [2.92, 3.17, 5.59], [3.49, 0.96, 4.07], [2.4, 5.87, 8.04], [7.37, 1.13, 1.37], [1.44, 11.13, 3.01], [0.85, 3.49, 8.42], [10.76, 8.84, 0.46], [4.05, 10.83, 1.67], [3.14, 1.33, 8.08], [4.93, 6.44, 8.82], [7.77, 0.1, 4.1], [10.11, 0.0, 2.38], [7.0, 4.27, 8.23], [9.29, 10.13, 7.42], [6.26, 2.93, 10.53], [8.02, 8.78, 5.39], [9.05, 3.39, 10.2], [10.75, 0.07, 5.15], [8.17, 4.21, 5.15]]}}, "density": {"method": "The volume that VASP's r²SCAN+rVV10 gave after the learned potential's quench.", "known_error": "It was 4% from the measured density (root mean square) in 45 oxide glasses and dense films.", "g_per_cm3": 7.46}, "thermal_conductivity": {"method": "Calculated by the harmonic theory of Allen and Feldman, in r²SCAN+rVV10 without spin, by our plane-wave PAW DFT code. That relaxed the cell's atoms again at its volume, to 0.003 eV/Å, and found its force constants by perturbation theory, at 500 eV and Γ. They were interpolated to 4×4×4 wavevectors, with the long-ranged forces of the Born charges. A mode's diffusivity sums its couplings to the others by the heat flux, and we gave that sum's delta function a Gaussian's standard deviation of 1 meV, which is four spacings of the lower half of the modes. The modes have Bose–Einstein statistics, and the structure is frozen at every temperature. Anharmonicity, the long free paths of sound waves, any electrons' heat and a film's interfaces are left out.", "known_error": "It usually reads low, and it failed its check on films. For about 55 bulk oxide glasses at room temperature, it gave a median 0.8 of the measured value, and 0.65 to 1.1 for eight in ten. About a quarter of those were measured as diffusivities, which we multiplied by our own heat capacities. For 19 oxide and nitride films the median was 0.8 too, but that range was 0.5 to 1.6, and it predicted the changes between one laboratory's films no better than assuming none. In–Zn and In–Ga–Zn oxides read 0.45 to 0.75, and no oxide of Hf or Zr could be checked. Other temperatures are nearly unchecked, and the cold values can be much lower still, as Si₃N₄'s was at 100 K.", "at_300_k_w_per_m_k": 0.703, "along_x_y_and_z_at_300_k_w_per_m_k": [0.724, 0.717, 0.669], "by_temperature_w_per_m_k": {"100 K": 0.37, "150 K": 0.495, "200 K": 0.588, "250 K": 0.655, "300 K": 0.703, "400 K": 0.764, "500 K": 0.797, "600 K": 0.817}}, "dielectric_response": {"method": "Perturbation theory in r²SCAN+rVV10 by our DFT code, on a shifted 2×2×2 mesh, with the ions' part from the harmonic modes at Γ. One soft mode can dominate that part in a cell.", "known_error": "These weren't themselves checked against measurements. In 356 oxide cells both constants were a median 2% above those of a method in VASP, whose static constant erred by about 25% against measured oxides. That one was 1.6 to 1.8 times too high for five of nine films with much La or Zr, and only 0.4 to 0.6 of the four highest measured constants, those of Nb₂O₅, SrTa₂O₆, LaLuO₃ and a bismuth borate.", "electronic_dielectric_constant": 4.52, "static_dielectric_constant": 18.8, "mean_born_charges_e": {"Al": 2.72, "Hf": 4.54, "La": 4.12, "N": -2.98, "O": -2.49}}, "run_times": ["r²SCAN+rVV10 relaxation, perturbation theory with a field and Allen–Feldman sums in our DFT code (101 atoms): 793 s on 16 vCPUs (AMD EPYC)."]}